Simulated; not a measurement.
{"property": "adsorption energy beyond DFT", "adsorbate": "TiCl4", "adsorbate_name": "titanium tetrachloride", "adsorbate_formula": "Cl4Ti", "surface": "TiN(111), with a full layer of O in the places of the next N, and H on one O in three", "series": ["Adsorption of the compounds MCl4 on TiN(111), with a full layer of O in the places of the next N, and H on one O in three, changing the central atom M", "Adsorption of TiCl4 on the metals, nitrides and oxides that meet in selective deposition, changing the surface", "Adsorption of TiCl4 on TiN(111), changing how the surface is ended"], "definition": "The energy of the slab with one adsorbate, less those of the relaxed clean slab and the free adsorbate, so that a negative one means binding. It has no zero-point, thermal or spin–orbit term.", "slab": "The slab was cut from the bulk crystal, with 7 atomic layers, of which 4 are Ti. The lowest 3 are held at the bulk's places. A held layer of O covers its back. Its cell has 48 Ti, 36 N, 24 O and 4 H, and one adsorbate on one side, which is 1.08 per nm².", "structures": "A value beyond DFT is from single points on r²SCAN+rVV10's lattice and structures, and not at its own minimum. The structure with the adsorbate is the lowest found in which it stays whole, from poses that learned potentials proposed. Its Ti is bonded to 1 O of the surface. It accepts 3 hydrogen bonds.", "methods": {"RPA": "Exact exchange and the RPA's correlation on PBEsol's orbitals, with PAW, cutoffs of 570 eV for the orbitals and 200 eV for the response, and the DFT code's own corrections for that cutoff and for the mesh. It takes the whole slab, without spin, in a cell 26 Å high, with a shifted 2×2 mesh, and the free adsorbate in a box. The slab has Fermi–Dirac smearing of 0.1 eV.", "the functionals": "Plane-wave PAW DFT, with a dipole correction and Gaussian smearing of 0.2 eV, extrapolated to none. r²SCAN+rVV10 relaxed the slabs at a cutoff of 570 eV with a shifted 2×2 mesh, and their energies are single points with a shifted 3×3 mesh. rev-vdW-DF2 and vdW-DF2 each relaxed the lowest structure and its references again, with no search of its own (so a looser form may be lower in it) and with the slab scaled to its own lattice, at 510 eV (570 for vdW-DF2). The free adsorbate is in a box, at Γ with 0.01 eV of smearing. The DFT code's cutoffs are the middle of a smooth edge, and its single points have its search for lower electronic states. The slab's runs have no spin, and that with the adsorbate was tested for a magnetic state."}, "known_errors": {"beyond DFT": "This sort of face and adsorbate is unchecked against measurements. In tests of convergence alone, a finer mesh or a higher response cutoff moved the RPA by 0.01 eV (1%) on average.", "the functionals": "This sort of face wasn't checked against measurements. On others r²SCAN+rVV10 mostly bound small adsorbates too strongly, with mean errors of 23% for atoms, radicals and CO on bare metals, 31% for other molecules there and 41% on bare conducting compounds. Against the RPA on its own structures, on Cu, Ru, Mo and TiN, r²SCAN+rVV10 bound molecules more strongly by 0.42 eV on average (44%, in 38 cases), and atoms and radicals by 0.45 eV (12%, in 17). rev-vdW-DF2 did so by 21% and 13%. In 70 random cases, two searches that were at least as thorough as this one differed by over 0.05 eV in five (by up to 1.2 eV, or about 50%), and in a sixth only one of them found a minimum with the molecule whole. So a lower structure is missed in a few per cent or more. In 25 cases, 1.3 to 2 times the area moved the energy by 0.02 eV on average (1%), and 0.19 at most. On ten metallic faces two more held layers moved CO's and O's energies by 0.06 eV on average (2%), and by 0.13 at most."}, "notes": ["The full, ordered layer is an idealised ending."], "adsorption_energy_eV": {"RPA": -0.66, "r²SCAN+rVV10": -0.91, "rev-vdW-DF2": -0.73, "vdW-DF2": -0.48}, "agreement": "All the methods agree on the sign.", "structure": {"about": "In Å, from the slab's nearest atom, with z along the outward normal.", "cell_ang": [[10.347, 0.0, 0.0], [-5.174, 8.961, 0.0], [0.0, 0.0, 31.0]], "adsorbate": ["Ti -0.04 -0.03 1.90", "Cl -1.90 -1.10 2.56", "Cl 1.10 -1.98 2.40", "Cl 1.86 1.07 2.65", "Cl -1.16 1.95 2.40"], "nearest_atoms_of_the_slab": ["O 0.00 0.00 0.00", "H 2.52 1.45 0.81", "H 0.15 -2.90 0.81", "H -2.43 1.57 0.81", "O 2.61 1.51 -0.18", "O -2.58 -1.50 -0.30", "O -2.59 1.50 -0.17", "O 0.01 -3.00 -0.17", "O 0.01 3.00 -0.29", "O 2.61 -1.48 -0.29", "Ti -1.70 -0.04 -1.29", "Ti 0.91 -1.45 -1.29", "Ti 0.83 1.52 -1.29", "Ti -1.68 3.06 -1.27"]}, "run_times": ["the RPA on PBEsol's orbitals, in the DFT code, 2 runs (112 to 117 atoms): 184 to 200 s each on one H200.", "the RPA on PBEsol's orbitals, for the free adsorbate, in the DFT code (5 atoms): 21 s on one H200."]}